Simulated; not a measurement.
{"series": "On MgF₂(110), one Mg atom takes one H after another", "what_changes": "their number", "about": "These values are gathered from the members' own records, and the series may have further members that aren't given here. A pair of members is compared in the methods that have both. The methods disagree on it if two put it in opposite orders, each by more than any stated margin, and it's otherwise too close to tell if one is within that margin. Signs are counted likewise. A percentage is null where the mean size is within the margin. Agreement between methods doesn't show that they're right.", "quantities": [{"quantity": "the energy to take up the last ligand from its acid, in eV", "methods_and_checks": ["A model of a step in thermal atomic layer etching. Materials and reagents are varied systematically, so this pair needn't be a known or workable etch. Each value is the energy of its equation's right side less the left, so a large positive one is a very unfavourable step. What isn't in square brackets is a gas. Each gas is the one written molecule, though some would condense or form dimers, as those of Al and Ga do strongly. Plane-wave PAW DFT, with no zero-point terms. Learned potentials proposed the structures, r²SCAN+rVV10 converged them, and any other method is a single point on those. RPBE has no dispersion term, so can put a state that dispersion binds, as it does a large adsorbed molecule, far too high. This sort missed our check against the temperatures at which chlorosilanes and TiCl₄ begin to etch fluoride powders, which tests only an order. Over 17 cases, the energy of an atom's whole removal from one flat face in r²SCAN+rVV10 put 28 of 38 like pairs (74%) in the measured order, where the mark was 75% and chance gives 50%. Those cases rest on seven slabs, and no other ligand or sort of surface was tested. With two or more ligands on the atom, one search alone can miss a far lower form. "], "members": [{"member": "1", "note": "[surface] + H₂ → [Mg with 1 H] + HF. By a learned potential, the surface with 1 H on its Mg atom and 1 F fewer is metastable by about 0.3 eV.", "r²SCAN+rVV10": 2.6, "HSE06-D3(BJ)": 2.34, "rev-vdW-DF2": 2.42, "RPBE": 2.17, "ωB97M-V": 2.46}, {"member": "2", "note": "[Mg with 1 H] + H₂ → [Mg with 2 H] + HF. By a learned potential, the surface with 2 H on its Mg atom and 2 F fewer is metastable by about 0.3 eV.", "r²SCAN+rVV10": 2.63, "HSE06-D3(BJ)": 2.38, "rev-vdW-DF2": 2.48, "RPBE": 2.23, "ωB97M-V": 2.51}], "agreement": {"margin": 0.03, "all methods but RPBE": {"on_each_member's_sign": {"agree": 2, "disagree": 0}, "on_each_pair's_order": {"agree": 0, "disagree": 0, "too_close_to_tell": 1}}, "all methods": {"on_each_member's_sign": {"agree": 2, "disagree": 0}, "on_each_pair's_order": {"agree": 0, "disagree": 0, "too_close_to_tell": 1}}, "HSE06-D3(BJ) against r²SCAN+rVV10": {"on_each_member's_sign": {"agree": 2, "disagree": 0}, "on_each_pair's_order": {"agree": 0, "disagree": 0, "too_close_to_tell": 1}, "mean_difference": -0.255, "mean_absolute_difference_as_percent_of_the_mean_size": 9.8, "mean_absolute_difference_in_changes_between_members_as_percent_of_their_mean_size": null}, "rev-vdW-DF2 against r²SCAN+rVV10": {"on_each_member's_sign": {"agree": 2, "disagree": 0}, "on_each_pair's_order": {"agree": 0, "disagree": 0, "too_close_to_tell": 1}, "mean_difference": -0.165, "mean_absolute_difference_as_percent_of_the_mean_size": 6.3, "mean_absolute_difference_in_changes_between_members_as_percent_of_their_mean_size": null}, "ωB97M-V against r²SCAN+rVV10": {"on_each_member's_sign": {"agree": 2, "disagree": 0}, "on_each_pair's_order": {"agree": 0, "disagree": 0, "too_close_to_tell": 1}, "mean_difference": -0.13, "mean_absolute_difference_as_percent_of_the_mean_size": 5.0, "mean_absolute_difference_in_changes_between_members_as_percent_of_their_mean_size": null}, "RPBE against r²SCAN+rVV10": {"on_each_member's_sign": {"agree": 2, "disagree": 0}, "on_each_pair's_order": {"agree": 0, "disagree": 0, "too_close_to_tell": 1}, "mean_difference": -0.415, "mean_absolute_difference_as_percent_of_the_mean_size": 15.9, "mean_absolute_difference_in_changes_between_members_as_percent_of_their_mean_size": null}}}, {"quantity": "the energy for the atom to leave with its ligands, in eV", "methods_and_checks": ["A model of a step in thermal atomic layer etching. Materials and reagents are varied systematically, so this pair needn't be a known or workable etch. Each value is the energy of its equation's right side less the left, so a large positive one is a very unfavourable step. What isn't in square brackets is a gas. Each gas is the one written molecule, though some would condense or form dimers, as those of Al and Ga do strongly. Plane-wave PAW DFT, with no zero-point terms. Learned potentials proposed the structures, r²SCAN+rVV10 converged them, and any other method is a single point on those. RPBE has no dispersion term, so can put a state that dispersion binds, as it does a large adsorbed molecule, far too high. This sort missed our check against the temperatures at which chlorosilanes and TiCl₄ begin to etch fluoride powders, which tests only an order. Over 17 cases, the energy of an atom's whole removal from one flat face in r²SCAN+rVV10 put 28 of 38 like pairs (74%) in the measured order, where the mark was 75% and chance gives 50%. Those cases rest on seven slabs, and no other ligand or sort of surface was tested. With two or more ligands on the atom, one search alone can miss a far lower form. "], "members": [{"member": "1", "note": "[Mg with 1 H] → [vacancy] + MgHF. By a learned potential, the surface with 1 H on its Mg atom and 1 F fewer is metastable by about 0.3 eV. In r²SCAN+rVV10 the vacancy can heal by 1.0 eV.", "r²SCAN+rVV10": 5.28, "HSE06-D3(BJ)": 5.11, "rev-vdW-DF2": 4.6, "RPBE": 3.74, "ωB97M-V": 5.04}, {"member": "2", "note": "[Mg with 2 H] → [vacancy] + MgH₂. By a learned potential, the surface with 2 H on its Mg atom and 2 F fewer is metastable by about 0.3 eV. In r²SCAN+rVV10 the vacancy can heal by 1.0 eV.", "r²SCAN+rVV10": 4.47, "HSE06-D3(BJ)": 4.39, "rev-vdW-DF2": 3.89, "RPBE": 3.21, "ωB97M-V": 4.24}], "agreement": {"margin": 0.03, "all methods but RPBE": {"on_each_member's_sign": {"agree": 2, "disagree": 0}, "on_each_pair's_order": {"agree": 1, "disagree": 0}}, "all methods": {"on_each_member's_sign": {"agree": 2, "disagree": 0}, "on_each_pair's_order": {"agree": 1, "disagree": 0}}, "HSE06-D3(BJ) against r²SCAN+rVV10": {"on_each_member's_sign": {"agree": 2, "disagree": 0}, "on_each_pair's_order": {"agree": 1, "disagree": 0}, "mean_difference": -0.125, "mean_absolute_difference_as_percent_of_the_mean_size": 2.6, "mean_absolute_difference_in_changes_between_members_as_percent_of_their_mean_size": 11.1}, "rev-vdW-DF2 against r²SCAN+rVV10": {"on_each_member's_sign": {"agree": 2, "disagree": 0}, "on_each_pair's_order": {"agree": 1, "disagree": 0}, "mean_difference": -0.63, "mean_absolute_difference_as_percent_of_the_mean_size": 12.9, "mean_absolute_difference_in_changes_between_members_as_percent_of_their_mean_size": 12.3}, "ωB97M-V against r²SCAN+rVV10": {"on_each_member's_sign": {"agree": 2, "disagree": 0}, "on_each_pair's_order": {"agree": 1, "disagree": 0}, "mean_difference": -0.235, "mean_absolute_difference_as_percent_of_the_mean_size": 4.8, "mean_absolute_difference_in_changes_between_members_as_percent_of_their_mean_size": 1.2}, "RPBE against r²SCAN+rVV10": {"on_each_member's_sign": {"agree": 2, "disagree": 0}, "on_each_pair's_order": {"agree": 1, "disagree": 0}, "mean_difference": -1.4, "mean_absolute_difference_as_percent_of_the_mean_size": 28.7, "mean_absolute_difference_in_changes_between_members_as_percent_of_their_mean_size": 34.6}}}, {"quantity": "the energy of the whole removal from this site, in eV", "methods_and_checks": ["A model of a step in thermal atomic layer etching. Materials and reagents are varied systematically, so this pair needn't be a known or workable etch. Each value is the energy of its equation's right side less the left, so a large positive one is a very unfavourable step. What isn't in square brackets is a gas. Each gas is the one written molecule, though some would condense or form dimers, as those of Al and Ga do strongly. Plane-wave PAW DFT, with no zero-point terms. Learned potentials proposed the structures, r²SCAN+rVV10 converged them, and any other method is a single point on those. RPBE has no dispersion term, so can put a state that dispersion binds, as it does a large adsorbed molecule, far too high. This sort missed our check against the temperatures at which chlorosilanes and TiCl₄ begin to etch fluoride powders, which tests only an order. Over 17 cases, the energy of an atom's whole removal from one flat face in r²SCAN+rVV10 put 28 of 38 like pairs (74%) in the measured order, where the mark was 75% and chance gives 50%. Those cases rest on seven slabs, and no other ligand or sort of surface was tested. With two or more ligands on the atom, one search alone can miss a far lower form. "], "members": [{"member": "1", "note": "[surface] + H₂ → [vacancy] + MgHF + HF. In r²SCAN+rVV10 the vacancy can heal by 1.0 eV.", "r²SCAN+rVV10": 7.88, "HSE06-D3(BJ)": 7.46, "rev-vdW-DF2": 7.02, "RPBE": 5.91, "ωB97M-V": 7.5}, {"member": "2", "note": "[surface] + 2 H₂ → [vacancy] + MgH₂ + 2 HF. In r²SCAN+rVV10 the vacancy can heal by 1.0 eV.", "r²SCAN+rVV10": 9.69, "HSE06-D3(BJ)": 9.11, "rev-vdW-DF2": 8.79, "RPBE": 7.62, "ωB97M-V": 9.22}], "agreement": {"margin": 0.03, "all methods but RPBE": {"on_each_member's_sign": {"agree": 2, "disagree": 0}, "on_each_pair's_order": {"agree": 1, "disagree": 0}}, "all methods": {"on_each_member's_sign": {"agree": 2, "disagree": 0}, "on_each_pair's_order": {"agree": 1, "disagree": 0}}, "HSE06-D3(BJ) against r²SCAN+rVV10": {"on_each_member's_sign": {"agree": 2, "disagree": 0}, "on_each_pair's_order": {"agree": 1, "disagree": 0}, "mean_difference": -0.5, "mean_absolute_difference_as_percent_of_the_mean_size": 5.7, "mean_absolute_difference_in_changes_between_members_as_percent_of_their_mean_size": 8.8}, "rev-vdW-DF2 against r²SCAN+rVV10": {"on_each_member's_sign": {"agree": 2, "disagree": 0}, "on_each_pair's_order": {"agree": 1, "disagree": 0}, "mean_difference": -0.88, "mean_absolute_difference_as_percent_of_the_mean_size": 10.0, "mean_absolute_difference_in_changes_between_members_as_percent_of_their_mean_size": 2.2}, "ωB97M-V against r²SCAN+rVV10": {"on_each_member's_sign": {"agree": 2, "disagree": 0}, "on_each_pair's_order": {"agree": 1, "disagree": 0}, "mean_difference": -0.425, "mean_absolute_difference_as_percent_of_the_mean_size": 4.8, "mean_absolute_difference_in_changes_between_members_as_percent_of_their_mean_size": 5.0}, "RPBE against r²SCAN+rVV10": {"on_each_member's_sign": {"agree": 2, "disagree": 0}, "on_each_pair's_order": {"agree": 1, "disagree": 0}, "mean_difference": -2.02, "mean_absolute_difference_as_percent_of_the_mean_size": 23.0, "mean_absolute_difference_in_changes_between_members_as_percent_of_their_mean_size": 5.5}}}, {"quantity": "the energy of the whole removal from the bulk crystal, in eV", "methods_and_checks": ["A model of a step in thermal atomic layer etching. Materials and reagents are varied systematically, so this pair needn't be a known or workable etch. Each value is the energy of its equation's right side less the left, so a large positive one is a very unfavourable step. What isn't in square brackets is a gas. Each gas is the one written molecule, though some would condense or form dimers, as those of Al and Ga do strongly. Plane-wave PAW DFT, with no zero-point terms. Learned potentials proposed the structures, r²SCAN+rVV10 converged them, and any other method is a single point on those. RPBE has no dispersion term, so can put a state that dispersion binds, as it does a large adsorbed molecule, far too high. This sort missed our check against the temperatures at which chlorosilanes and TiCl₄ begin to etch fluoride powders, which tests only an order. Over 17 cases, the energy of an atom's whole removal from one flat face in r²SCAN+rVV10 put 28 of 38 like pairs (74%) in the measured order, where the mark was 75% and chance gives 50%. Those cases rest on seven slabs, and no other ligand or sort of surface was tested. With two or more ligands on the atom, one search alone can miss a far lower form. "], "members": [{"member": "1", "note": "[Mg's share of the crystal] + H₂ → MgHF + HF.", "r²SCAN+rVV10": 6.04, "HSE06-D3(BJ)": 5.74, "rev-vdW-DF2": 5.41, "RPBE": 4.58, "ωB97M-V": 5.73}, {"member": "2", "note": "[Mg's share of the crystal] + 2 H₂ → MgH₂ + 2 HF.", "r²SCAN+rVV10": 7.86, "HSE06-D3(BJ)": 7.39, "rev-vdW-DF2": 7.18, "RPBE": 6.28, "ωB97M-V": 7.44}], "agreement": {"margin": 0.03, "all methods but RPBE": {"on_each_member's_sign": {"agree": 2, "disagree": 0}, "on_each_pair's_order": {"agree": 1, "disagree": 0}}, "all methods": {"on_each_member's_sign": {"agree": 2, "disagree": 0}, "on_each_pair's_order": {"agree": 1, "disagree": 0}}, "HSE06-D3(BJ) against r²SCAN+rVV10": {"on_each_member's_sign": {"agree": 2, "disagree": 0}, "on_each_pair's_order": {"agree": 1, "disagree": 0}, "mean_difference": -0.385, "mean_absolute_difference_as_percent_of_the_mean_size": 5.5, "mean_absolute_difference_in_changes_between_members_as_percent_of_their_mean_size": 9.3}, "rev-vdW-DF2 against r²SCAN+rVV10": {"on_each_member's_sign": {"agree": 2, "disagree": 0}, "on_each_pair's_order": {"agree": 1, "disagree": 0}, "mean_difference": -0.655, "mean_absolute_difference_as_percent_of_the_mean_size": 9.4, "mean_absolute_difference_in_changes_between_members_as_percent_of_their_mean_size": 2.7}, "ωB97M-V against r²SCAN+rVV10": {"on_each_member's_sign": {"agree": 2, "disagree": 0}, "on_each_pair's_order": {"agree": 1, "disagree": 0}, "mean_difference": -0.365, "mean_absolute_difference_as_percent_of_the_mean_size": 5.3, "mean_absolute_difference_in_changes_between_members_as_percent_of_their_mean_size": 6.0}, "RPBE against r²SCAN+rVV10": {"on_each_member's_sign": {"agree": 2, "disagree": 0}, "on_each_pair's_order": {"agree": 1, "disagree": 0}, "mean_difference": -1.52, "mean_absolute_difference_as_percent_of_the_mean_size": 21.9, "mean_absolute_difference_in_changes_between_members_as_percent_of_their_mean_size": 6.6}}}, {"quantity": "the energy to take up the last ligand from another reagent, in eV", "methods_and_checks": ["A model of a step in thermal atomic layer etching. Materials and reagents are varied systematically, so this pair needn't be a known or workable etch. Each value is the energy of its equation's right side less the left, so a large positive one is a very unfavourable step. What isn't in square brackets is a gas. Each gas is the one written molecule, though some would condense or form dimers, as those of Al and Ga do strongly. Plane-wave PAW DFT, with no zero-point terms. Learned potentials proposed the structures, r²SCAN+rVV10 converged them, and any other method is a single point on those. RPBE has no dispersion term, so can put a state that dispersion binds, as it does a large adsorbed molecule, far too high. This sort missed our check against the temperatures at which chlorosilanes and TiCl₄ begin to etch fluoride powders, which tests only an order. Over 17 cases, the energy of an atom's whole removal from one flat face in r²SCAN+rVV10 put 28 of 38 like pairs (74%) in the measured order, where the mark was 75% and chance gives 50%. Those cases rest on seven slabs, and no other ligand or sort of surface was tested. With two or more ligands on the atom, one search alone can miss a far lower form. "], "members": [{"member": "1", "note": "[surface] + SiH₄ → [Mg with 1 H] + SiH₃F. By a learned potential, the surface with 1 H on its Mg atom and 1 F fewer is metastable by about 0.3 eV.", "r²SCAN+rVV10": 1.44, "HSE06-D3(BJ)": 1.34, "rev-vdW-DF2": 1.32, "RPBE": 1.2, "ωB97M-V": 1.36}, {"member": "2", "note": "[Mg with 1 H] + SiH₄ → [Mg with 2 H] + SiH₃F. By a learned potential, the surface with 2 H on its Mg atom and 2 F fewer is metastable by about 0.3 eV.", "r²SCAN+rVV10": 1.47, "HSE06-D3(BJ)": 1.38, "rev-vdW-DF2": 1.38, "RPBE": 1.25, "ωB97M-V": 1.41}], "agreement": {"margin": 0.03, "all methods but RPBE": {"on_each_member's_sign": {"agree": 2, "disagree": 0}, "on_each_pair's_order": {"agree": 0, "disagree": 0, "too_close_to_tell": 1}}, "all methods": {"on_each_member's_sign": {"agree": 2, "disagree": 0}, "on_each_pair's_order": {"agree": 0, "disagree": 0, "too_close_to_tell": 1}}, "HSE06-D3(BJ) against r²SCAN+rVV10": {"on_each_member's_sign": {"agree": 2, "disagree": 0}, "on_each_pair's_order": {"agree": 0, "disagree": 0, "too_close_to_tell": 1}, "mean_difference": -0.095, "mean_absolute_difference_as_percent_of_the_mean_size": 6.5, "mean_absolute_difference_in_changes_between_members_as_percent_of_their_mean_size": 33.3}, "rev-vdW-DF2 against r²SCAN+rVV10": {"on_each_member's_sign": {"agree": 2, "disagree": 0}, "on_each_pair's_order": {"agree": 0, "disagree": 0, "too_close_to_tell": 1}, "mean_difference": -0.105, "mean_absolute_difference_as_percent_of_the_mean_size": 7.2, "mean_absolute_difference_in_changes_between_members_as_percent_of_their_mean_size": 100.0}, "ωB97M-V against r²SCAN+rVV10": {"on_each_member's_sign": {"agree": 2, "disagree": 0}, "on_each_pair's_order": {"agree": 0, "disagree": 0, "too_close_to_tell": 1}, "mean_difference": -0.07, "mean_absolute_difference_as_percent_of_the_mean_size": 4.8, "mean_absolute_difference_in_changes_between_members_as_percent_of_their_mean_size": 66.7}, "RPBE against r²SCAN+rVV10": {"on_each_member's_sign": {"agree": 2, "disagree": 0}, "on_each_pair's_order": {"agree": 0, "disagree": 0, "too_close_to_tell": 1}, "mean_difference": -0.23, "mean_absolute_difference_as_percent_of_the_mean_size": 15.8, "mean_absolute_difference_in_changes_between_members_as_percent_of_their_mean_size": 66.7}}}, {"quantity": "the energy of the whole removal from this site by that reagent, in eV", "methods_and_checks": ["A model of a step in thermal atomic layer etching. Materials and reagents are varied systematically, so this pair needn't be a known or workable etch. Each value is the energy of its equation's right side less the left, so a large positive one is a very unfavourable step. What isn't in square brackets is a gas. Each gas is the one written molecule, though some would condense or form dimers, as those of Al and Ga do strongly. Plane-wave PAW DFT, with no zero-point terms. Learned potentials proposed the structures, r²SCAN+rVV10 converged them, and any other method is a single point on those. RPBE has no dispersion term, so can put a state that dispersion binds, as it does a large adsorbed molecule, far too high. This sort missed our check against the temperatures at which chlorosilanes and TiCl₄ begin to etch fluoride powders, which tests only an order. Over 17 cases, the energy of an atom's whole removal from one flat face in r²SCAN+rVV10 put 28 of 38 like pairs (74%) in the measured order, where the mark was 75% and chance gives 50%. Those cases rest on seven slabs, and no other ligand or sort of surface was tested. With two or more ligands on the atom, one search alone can miss a far lower form. "], "members": [{"member": "1", "note": "[surface] + SiH₄ → [vacancy] + MgHF + SiH₃F. In r²SCAN+rVV10 the vacancy can heal by 1.0 eV.", "r²SCAN+rVV10": 6.72, "HSE06-D3(BJ)": 6.46, "rev-vdW-DF2": 5.92, "RPBE": 4.94, "ωB97M-V": 6.4}, {"member": "2", "note": "[surface] + 2 SiH₄ → [vacancy] + MgH₂ + 2 SiH₃F. In r²SCAN+rVV10 the vacancy can heal by 1.0 eV.", "r²SCAN+rVV10": 7.38, "HSE06-D3(BJ)": 7.11, "rev-vdW-DF2": 6.59, "RPBE": 5.67, "ωB97M-V": 7.01}], "agreement": {"margin": 0.03, "all methods but RPBE": {"on_each_member's_sign": {"agree": 2, "disagree": 0}, "on_each_pair's_order": {"agree": 1, "disagree": 0}}, "all methods": {"on_each_member's_sign": {"agree": 2, "disagree": 0}, "on_each_pair's_order": {"agree": 1, "disagree": 0}}, "HSE06-D3(BJ) against r²SCAN+rVV10": {"on_each_member's_sign": {"agree": 2, "disagree": 0}, "on_each_pair's_order": {"agree": 1, "disagree": 0}, "mean_difference": -0.265, "mean_absolute_difference_as_percent_of_the_mean_size": 3.8, "mean_absolute_difference_in_changes_between_members_as_percent_of_their_mean_size": 1.5}, "rev-vdW-DF2 against r²SCAN+rVV10": {"on_each_member's_sign": {"agree": 2, "disagree": 0}, "on_each_pair's_order": {"agree": 1, "disagree": 0}, "mean_difference": -0.795, "mean_absolute_difference_as_percent_of_the_mean_size": 11.3, "mean_absolute_difference_in_changes_between_members_as_percent_of_their_mean_size": 1.5}, "ωB97M-V against r²SCAN+rVV10": {"on_each_member's_sign": {"agree": 2, "disagree": 0}, "on_each_pair's_order": {"agree": 1, "disagree": 0}, "mean_difference": -0.345, "mean_absolute_difference_as_percent_of_the_mean_size": 4.9, "mean_absolute_difference_in_changes_between_members_as_percent_of_their_mean_size": 7.6}, "RPBE against r²SCAN+rVV10": {"on_each_member's_sign": {"agree": 2, "disagree": 0}, "on_each_pair's_order": {"agree": 1, "disagree": 0}, "mean_difference": -1.74, "mean_absolute_difference_as_percent_of_the_mean_size": 24.8, "mean_absolute_difference_in_changes_between_members_as_percent_of_their_mean_size": 10.6}}}]}